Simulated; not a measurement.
{"formula": "VRhP", "space_group": "Pnma", "property": "magnetocrystalline anisotropy and orbital moments", "method": {"name": "r²SCAN with spin–orbit coupling, in the projected form, by second variation, without the spins' canting", "program": "dft", "known_error": "Our tests hardly cover such a crystal, and so don't give its error. r²SCAN has no unique form for spins that can tilt. On 60 random magnets with small cells, in the DFT code but with older PAW data and coarser k-meshes, the spin–orbit part in its multicollinear form, which we trust less, differed from the projected form's by a median of 21%, and had the other sign for 6."}, "notes": ["The anisotropy is for 0 K, and includes the dipolar energy. We haven't tested the orbital moments against measurements.", "The remaining notes are on the crystal's structure and ground state.", "r²SCAN can choose the wrong magnetic order, or give one to a crystal that really has none."], "caution": "Some of these results are doubtful; see the notes after them.", "structure": {"cell": {"a": 6.113, "b": 3.723, "c": 6.997}, "sites": [["V", "4c", 0.0283, 0.25, 0.1699], ["Rh", "4c", 0.1456, 0.25, 0.5655], ["P", "4c", 0.257, 0.25, 0.8771]], "relaxed_in": "r²SCAN", "starting_structure": "a calculated one, made by putting other elements into a structure from the Materials Project or the Crystallography Open Database and relaxing it with the learned potential PET-OMat"}, "values": {"anisotropy_constant_MJ_per_m3": 0.34, "anisotropy_energy_meV_per_magnetic_atom": 0.084, "easy_axis": "b", "hard_axis": "a", "direction_is_clear_of_the_known_error": null, "orbital_moments_μB": {"spins along b": {"V": 0.003, "Rh": 0.001}, "spins along c": {"V": 0.004, "Rh": 0.004}}}, "ground_state": {"method": "r²SCAN", "program": "dft", "energy_above_hull_meV_per_atom": 0, "magnetic_order": "antiferromagnetic"}, "notes_on_the_results": {"notes": ["In the calculated order, spins are opposed in all of the V–V pairs at 3.04 Å and in all at 3.26 Å. The real crystal's pattern can be another.", "These values may be far off, even in sign, since it is an insulator whose V has 1 of one spin's d orbitals, and none of the other's, over 80% full.", "Spin–orbit coupling is added to the collinear state by second variation. In r²SCAN the spin moments within atomic spheres are V ±1.66 μB. Without spin–orbit coupling, and on a rough k-mesh, the gap is about 0.2 eV.", "The easiest direction comes out as b. Spins along c cost 0.084 meV per magnetic atom more, and along a, the hardest, 0.149. The barrier between the first two is K = 0.339 MJ/m³, to within about 0.011 from the k-points and their smearing. In our tests on insulators semilocal functionals have missed by as much as this K, so which direction is easiest is in some doubt.", "In meV per magnetic atom, the energy along c less that along b is made of +0.073 from spin–orbit coupling in second variation and +0.011 from the dipolar fields between the atoms (without a sample's shape). Half the change in each element's spin–orbit energy is V −0.014, Rh +0.084, P +0.004. That splits what two elements cause together equally between them, and would add up to the first part if second order were exact.", "Orbital moments are means over a site's atoms, projected on orthogonalised (Löwdin) atomic orbitals, in second variation, and positive where parallel to the atom's spin.", "The dipolar part is summed over the spin density of the run without spin–orbit coupling. It leaves out each atom's field on itself, taking an atom to be all the points that lie nearest to it.", "In its projected form, r²SCAN sees the spin density only along the direction that is being tested, so a tilt of the spins away from that direction has no exchange field. Symmetry lets the spins cant when they lie along some of these directions. The projected form leaves out the energy of that canting, which can exceed the whole anisotropy, and reverse its sign. Second variation in the multicollinear form, which includes canting but can also give an ion a false anisotropy, above all one of spin ½, would make the whole energy along c less that along b +0.078 meV per magnetic atom, in place of +0.084.", "The finest k-mesh has 2,916 points, with a smearing of 0.05 eV. The directions are compared by their free energies at that smearing. The PAW data and the cutoff, of 495 eV, are the defaults of the DFT code.", "The remaining notes are on the crystal's structure and ground state.", "Calculated moments can open a gap as narrow as this crystal's in one that is really a metal, as r²SCAN's do in TaSe₂, though a real gap may also be wider."]}, "run_times": {"this_property": ["r²SCAN single point (12 atoms, 108 k-points, spin-polarised): 82 s on 4 vCPUs (Intel Xeon).", "NumPy and SciPy, dipolar sum over the spin density: 16 s on 4 vCPUs (Intel Xeon).", "r²SCAN single point with force-theorem magnetic anisotropy, continued from the converged state, 3 runs (12 atoms, 108 k-points, spin-polarised): from 4.7 min (864-point k-mesh for the non-self-consistent bands) to 9.9 min (2,916-point k-mesh for the non-self-consistent bands) on 4 vCPUs (Intel Xeon), summing to 20 min.", "Together these used 87 vCPU-minutes."]}}